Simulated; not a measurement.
{"formula": "ScVSi", "space_group": "Pnma", "property": "Bader charges", "method": {"name": "r²SCAN, with Bader's analysis of the density", "program": "our DFT code", "known_error": "In our tests on over 100 crystals, our DFT code's and VASP's mean charges of an element differed by 0.01 e in the median, and by about 0.3 e at most, in perchlorates, where our DFT code's match a calculation with all the electrons."}, "notes": ["A Bader charge is not an oxidation state: in a salt it's usually smaller, and in an alloy it also counts how the atoms share the space.", "Our own script averages the atoms' charges, and gives any maximum of the density on a bond between two like atoms of a non-metal or metalloid to those atoms.", "Electrons between the atoms, as in an electride, count as an atom's unless the density has a maximum there.", "The remaining notes are on the crystal's structure and ground state.", "A non-collinear magnetic order, of which none was calculated, may be lower.", "r²SCAN can give a metal moments that are too large, or that the real one lacks, and can choose the wrong order.", "r²SCAN's large moments on V made several metals' volumes over 5% too large in our tests."], "caution": "The crystal's structure or ground state is in some doubt; see the notes after the results.", "structure": {"cell": {"a": 6.82, "b": 3.688, "c": 8.076}, "sites": [["Sc", "4c", 0.0466, 0.25, 0.1692], ["V", "4c", 0.1239, 0.25, 0.5578], ["Si", "4c", 0.2551, 0.25, 0.8667]], "relaxed_in": "r²SCAN", "starting_structure": "a calculated one from the Alexandria database"}, "values": {"mean_charges_e": {"Sc": 1.5, "V": 0.48, "Si": -1.98}, "mean_basin_volumes_Å3": {"Sc": 11.4, "V": 14.4, "Si": 25.1}}, "ground_state": {"method": "r²SCAN", "program": "our DFT code", "energy_above_hull_meV_per_atom": 22, "magnetic_order": "antiferromagnetic"}, "notes_on_the_results": {"notes": ["The remaining notes are on the crystal's structure and ground state.", "Another structure of this formula, one from Alexandria in space group P4/nmm, lies 19 meV per atom below the crystal.", "In its magnetic order, a distortion strains the crystal by up to 0.6% and shifts atoms by up to 0.01 Å, which is averaged out in the structure that is given."]}, "run_times": {"this_property": ["Our DFT code, r²SCAN single point with Bader charges (24 atoms, 240 k-points, spin-polarised): 2.0 min on 16 vCPUs (Intel Xeon)."]}}